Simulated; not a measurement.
{"title": "Selective deposition: Mo(MeCp)(CO)₂(NO) [dicarbonyl(methylcyclopentadienyl)(nitrosyl)molybdenum] on a layer of the inhibitor Hacac [acetylacetone (enol)] on bare W(110)", "layer": {"each_molecule_binds_by": "Hacac → C₅H₇O₂* + ½ H₂", "molecules_in_the_full_cell": 4, "molecules_per_nm2": 2.7, "note": "The layer is taken as given here, whether or not it would form and last at a process's temperature."}, "notation": "A star marks what is bound to the surface, and an inhibitor's group is written as its formula in square brackets.", "series": [{"series": "Selective deposition: Mo(MeCp)(CO)₂(NO) [dicarbonyl(methylcyclopentadienyl)(nitrosyl)molybdenum] on a layer of Hacac [acetylacetone (enol)] on each surface", "what_changes": "the surface"}, {"series": "Selective deposition: each precursor on a layer of Hacac [acetylacetone (enol)] on bare W(110)", "what_changes": "the precursor"}, {"series": "Selective deposition: Mo(MeCp)(CO)₂(NO) [dicarbonyl(methylcyclopentadienyl)(nitrosyl)molybdenum] on a layer of each inhibitor on bare W(110)", "what_changes": "the inhibitor"}], "method": {"slab": "The slab was cut from the bulk crystal, with 4 atomic layers. The lowest 2 are held at the bulk's places. Its pattern was then repeated in a wider cell. Learned potentials proposed the layer's packing. For this record DFT relaxed all but the 42 held atoms of the slab's 140 (W₈₄C₂₀H₂₈O₈), in a periodic cell of 12.94 by 12.94 Å at 118° (1.48 nm²) that is 30 Å high. Those atoms and that height are the full layer's.", "dft": "Plane-wave PAW DFT, with a cutoff of 540 eV (around which the plane waves fade out), a 2×2 mesh of k-points shifted from Γ by 0.5 and 0.5 of a step, Gaussian smearing of 0.2 eV and a dipole correction. Each gas is one molecule in a box, at the same cutoff. Structures were converged on r²SCAN+rVV10's own forces, to 0.05 eV/Å, or at worst 0.1, unless a doubt says otherwise, by our optimiser, in which a learned potential only chooses the next point. Each energy is then a single point with a search for lower electronic states, magnetic ones included. The values in optB88-vdW and rev-vdW-DF2 are such single points on r²SCAN+rVV10's structures, and not those methods' own minima or saddles.", "search": "The structures were proposed by the potential PET-MAD (PET-MAD-S 1.6, learned from r²SCAN without spin), with D3(BJ) added. For binding, the whole precursor was dropped on the layer from up to 32 starts, and the lowest were briefly annealed with the layer. A reaction's own start counts as bound too, unless the potential's way in to it has a hump that would hinder it. A lower start behind such a hump is noted, or listed as a reaction if it binds by over 1.8 eV. Each search's energies count from the lowest, in DFT, of a few forms of the layer alone, among them any lower one that it had itself made. These reactions were searched, unless a note says otherwise: the sort that is fastest on the clean face and up to two others, at the roomiest places that the layer leaves, and the likeliest of a few sorts of attack on the inhibitor. For each, the precursor was lowered into the layer from up to 32 starts, held with its bonds half made, and annealed. The lowest structures were climbed to saddles, or scanned along those bonds. Where the top was low, the precursor was also drawn back out by stages, to look for a higher point on its way in. DFT then converged the best path's top and its products, but didn't follow the path between them. A saddle has a negative curvature in DFT along the reacting bonds, and may have soft unstable motions besides. Where none was reached, the top is a structure that springs held, without the springs' energy, which can lie above or below the true saddle. Where the way in has a top too, the values are for the one whose free energy at 500 K is estimated to be higher, and each rate takes whichever is higher by its own method and temperature. A second learned potential also annealed some of the best structures, and its structure is used where DFT found that clearly lower. A lower pose or path, or another reaction altogether, may exist.", "warnings": "The optimiser's points go through the program's interface for dynamics, which can warn of a trajectory's energy whenever the search jumps to an unrelated structure. A real change of electronic state at a given structure shows against its single point, and is then listed as a doubt.", "states": "All of these are r²SCAN+rVV10's, unless a key names another method. An atom's number is its place in the cell, and a bonded neighbour is any atom within about 1.3 times the sum of the covalent radii, which at a saddle can be a mere contact. Energies count from the surface before the step, with any arriving gas far away. The dipole is the whole cell's, and is positive where its positive end is on top. The room above a site is the mean distance to the inhibitors' nearest heavy atom from points 1.5, 3 and 4.5 Å above it, each counted up to 6 Å. Positions are those of the precursor and the atoms that hold it, with the vacuum along +z.", "rates": "Rates are by transition-state theory, from each named method's energies on r²SCAN+rVV10's structures, with a value for each temperature. The spread is the range of the methods' logarithms. rev-vdW-DF2 and optB88-vdW are close kin, so their agreement shows little. Gases are ideal, with their translation, rigid rotation, symmetry number and spin. Estimated vibrations come from a rule of ours, which turns a gas's rigid motions into soft vibrations and is fitted to calculated ones, so their prefactors are only typical ones. On 919 calculated states, most of them outside that fit, it misses the free energy's thermal part by 12% on average (about 13-fold in a rate at 280 °C), and by far more with bulky ligands, so it's shifted to match a like calculated state where there is one. For a bulky precursor that is bonded or reacting on an insulator's layer, that shift instead comes from fits of ours to how tightly its structure is held, made on about 4,000 calculated states. With each face left out in turn, they miss those states' thermal part by 5% on average (about threefold in a rate at 250 °C). They're less sure in the most crowded states, and at a top that is no saddle. On a conductor's layer the same fits are used, and are less sure, since they were made on insulators. They're corrected there by half of their mean miss on the clean face, for that precursor or else for others. Every site is taken to cover 0.2 nm², to match the calculated one, to ignore its neighbours and to trap each molecule that strikes it while it's empty. Desorption follows from that by detailed balance. “At once” marks a constant over kT/h, about 10¹³ s⁻¹, where this theory fails and no spread is given. A reaction's rate is how fast an unreacted site is converted for good, if that were its only reaction. A product can fall back until its by-product leaves, or until a further step uses it up, which is assumed to take a second. Only the time that a site spends unreacted is counted, so a rate can exceed that step's. A reaction with no barrier, whose product lies below the bound molecule, is taken straight from the gas, with no wait as that molecule, so its rate is an upper limit. The rate includes the wait for a molecule, so it can't exceed the collisions, and methods that all reach that limit may still differ on the barrier. Tunnelling, other conformers and a weakly bound molecule's free gliding are left out, so the spread isn't the whole error. These are single steps on an ideal face, and not rates of growth."}, "known_errors": ["This method's transition states missed our check against measurements: r²SCAN+rVV10 put 18 of 19, mostly of small molecules on silicon and metals, lower against the gas than experiments do, and was off by 0.38 eV on average (76% of their mean size, or 3.7 decades in a rate at 250 °C), and rev-vdW-DF2 by 0.30 eV (59%). A second check judged r²SCAN+rVV10's mean errors by pass marks that we fixed beforehand. Its measurements are mostly of small molecules, and its desorptions mostly of weakly bound ones, near 200 K. The 55 free-energy barriers to desorption from metals were 22% off, mostly too high, which passes, but is no better than guessing one value for all (rev-vdW-DF2 was 30% off, mostly too low, and misses). Without Au and Ag r²SCAN+rVV10's error is 32%, which would miss. The 31 on bare oxides and graphite were 18% off, which passes (rev-vdW-DF2 was 29% off, and misses). The 20 prefactors of desorption were 1.5 decades off, mostly too high, which only just passes, but is no better than guessing one value for all. The 16 free-energy barriers to a first reaction on metals were 26% off, mostly too low, which misses (rev-vdW-DF2 was 26% off, mostly too low, and misses). The 14 free-energy barriers to a layer's decomposition on metals were 51% off, mostly too high, which misses, and is no better than guessing one value for all (rev-vdW-DF2 was 50% off, and misses). The worst was four times too high, in a perfect layer that left its fragments no free site, and 3 more layers gave no value. The 10 chances that a precursor reacts at a collision were 4.2 decades off, too high in 8, which misses, and is no better than guessing one value for all (rev-vdW-DF2 was 4.0 decades off, too high in 8, and misses). About half of those references are our estimates from the dose that saturates a face, whereas the calculation is for its best site. The 12 chances that H₂ or CH₄ reacts at a collision with a metal were 1.6 decades off, too high in 12, which passes (rev-vdW-DF2 was 1.0 decades off, too high in 10, and passes). The 43 full layers' densities were 27% off, which misses. On metals the outcome was right for 42 of 43 molecules that react on heating, and 18 of 27 that leave whole, which misses. Another 5 of its slowest cases hadn't ended. No rate was checked for a precursor of Mo, Ru or Hf, on a native oxide, or for any precursor on a layer.", "The layer is one packing in a small periodic cell, on an ideal slab, and a missing molecule repeats in every cell. A real layer has a range of gaps, and boundaries and dirt, and can spread aside to make room. A co-reactant can also change it, as by hydrolysing a silane's remaining ligands. So these numbers don't say whether a real film grows. No barrier in a layer has been checked against a measurement.", "Forty cases on layers were searched again, from another seed and with twice the effort. In r²SCAN+rVV10, 76 bound states moved by 0.06 eV on average (5% of the binding), and three were lower by 0.2 to 0.9 eV. 126 reactions' tops moved by 0.15 eV (13% of their mean distance from the gas's level): 12 were lower by 0.2 to 1.3 eV, and 14 higher by 0.2 to 1.0. So the fastest rate at 250 °C moved over a hundredfold on 17 of 75 faces. Both searches share their potentials and their rules for sites, and can miss the same path.", "Outside the rates, energies are electronic ones, extrapolated to no smearing, with no zero-point, thermal or entropy terms and no spin–orbit coupling. They hold for this slab and coverage, and the slab's size wasn't varied for this case.", "These are calculated steps on ideal slabs, and no forecast of whether or where a film grows, even where the methods agree. A rule that we built on such steps called 22 of 50 published cases of selective deposition rightly (44%), where always saying “no selectivity” gets 25."], "on_the_layer_with_one_molecule_missing": {"the_layer_alone": {"room_above_the_roomiest_site_Å": 3.9, "work_function_eV": 3.65, "dipole_e_Å": 1.14}, "binding": {"doubts": ["Some of these results are doubtful; see the notes after them."], "value": {"quantity": "adsorption energy of the whole precursor, which is negative where it binds", "eV": {"r²SCAN+rVV10": -6.54, "optB88-vdW": -5.69, "rev-vdW-DF2": -5.83}, "agreement": "The slab's 3 methods with dispersion agree on the sign, and span 0.85 eV, or 13% of r²SCAN+rVV10's value."}, "held_by": "bonding of its Mo to the face's W, bonding of its O to the face's W, bonding of its N to the face's W and bonding of its C to the face's W", "shortest_distances_Å": {"its N to the face's W": 2.09, "its O to the face's W": 1.97, "its Mo to the face's W": 2.65}, "height_of_its_Mo_above_the_undisturbed_layer's_highest_heavy_atom_Å": -0.9, "bader_charge_of_the_bound_molecule_e": -3.3, "notes_on_the_results": {"doubts": ["It counts as whole here, but has taken so much charge from the surface that it has all but reacted."]}}, "reactions": [{"sort": "scission of its N–O bond", "equation": "Mo(MeCp)(CO)₂(NO) → O* + C₈H₇MoNO₂*"}, {"sort": "the reaction of a pose as DFT relaxed it", "equation": "Mo(MeCp)(CO)₂(NO) → its products* (N–O parted)", "outcome": "A pose that the learned potential had reached from the gas, with springs keeping the precursor whole, reacted as DFT relaxed it. No barrier before that pose was searched for.", "values": [{"quantity": "reaction energy with all the products on the surface, from the layer and the gas apart", "eV": {"r²SCAN+rVV10": -8.55, "optB88-vdW": -7.65, "rev-vdW-DF2": -7.69}, "agreement": "The slab's 3 methods with dispersion agree on the sign, and span 0.90 eV, or 11% of r²SCAN+rVV10's value."}], "states": [{"state": "the products on the surface", "energy_eV": -8.55, "height_of_its_Mo_above_the_undisturbed_layer's_highest_heavy_atom_Å": -0.8, "bonded_neighbours_Å": {"Mo127": "C141 2.00, C143 2.07, C133 2.30, C132 2.33, C128 2.37, C131 2.39, C129 2.43, N145 2.01, W65 2.76, W70 3.14, W71 3.15"}, "bader_charges_e": {"Mo127": 1.4}, "work_function_eV": 3.35, "dipole_e_Å": 1.39}]}], "not_searched": ["No further reaction was searched, since in the learned potential the precursor reacts freely with the face itself."], "note_on_the_rates": "The bound precursor hardly leaves at these temperatures, so its metal is taken up however slowly it then reacts.", "rates": {"celsius": [150, 250, 350], "gas_pressure_Pa": 10, "log10_collisions_with_a_site_per_second": [4.2, 4.2, 4.1], "the_whole_molecule": {"vibrations": "estimated", "entropy_of_adsorption_J_per_mol_K_at_250_C_and_1_bar": -271, "desorption": {"log10_prefactor_per_second_at_250_C": 22.1, "arrhenius_activation_energy_eV_at_250_C": {"r²SCAN+rVV10": 6.5, "rev-vdW-DF2": 5.78, "optB88-vdW": 5.65}, "log10_rate_constant_per_second": {"r²SCAN+rVV10": [-55.3, -40.5, -30.5], "rev-vdW-DF2": [-46.8, -33.6, -24.7], "optB88-vdW": [-45.2, -32.3, -23.6], "spread": [10.1, 8.2, 6.9]}}, "log10_share_of_sites_taken_if_it_did_not_react": {"r²SCAN+rVV10": [0.0, 0.0, 0.0], "rev-vdW-DF2": [0.0, 0.0, 0.0], "optB88-vdW": [0.0, 0.0, 0.0], "spread": [0.0, 0.0, 0.0]}}, "reactions": [{"equation": "Mo(MeCp)(CO)₂(NO) → O* + C₈H₇MoNO₂*"}, {"equation": "Mo(MeCp)(CO)₂(NO) → its products* (N–O parted)", "note": "No barrier was found on the path to its product, so its rate is an upper limit.", "vibrations": "estimated", "log10_chance_that_a_colliding_molecule_reacts_before_it_leaves": {"r²SCAN+rVV10": [0.0, 0.0, 0.0], "rev-vdW-DF2": [0.0, 0.0, 0.0], "optB88-vdW": [0.0, 0.0, 0.0], "spread": [0.0, 0.0, 0.0]}, "log10_rate_per_site_per_second_if_it_were_the_only_reaction": {"r²SCAN+rVV10": [4.2, 4.2, 4.1], "rev-vdW-DF2": [4.2, 4.2, 4.1], "optB88-vdW": [4.2, 4.2, 4.1], "spread": [0.0, 0.0, 0.0]}}]}}, "run_times": ["annealing of the layer with the learned potential PET-MAD and D3(BJ), 2 runs (126 to 140 atoms): 385 to 416 s each on 16 vCPUs (AMD EPYC).", "search for the precursor's poses on the layer with the learned potential PET-MAD and D3(BJ), 2 runs (146 to 160 atoms): 690 to 912 s each on 16 vCPUs (AMD EPYC, Intel Xeon).", "search for the precursor's reaction in the layer with the learned potential PET-MAD and D3(BJ), 4 runs (146 to 160 atoms): 1,191 to 2,794 s each on 16 vCPUs (AMD EPYC, Intel Xeon).", "r²SCAN+rVV10 relaxation of a molecule in the DFT code, with the learned potential PET-MAD choosing the steps (20 atoms): 102 s on 16 vCPUs (Intel Xeon).", "r²SCAN+rVV10 single point of a molecule in the DFT code, with a search for lower electronic states (20 atoms): 65 s on 16 vCPUs (AMD EPYC).", "r²SCAN+rVV10 relaxation, with the learned potential PET-MAD choosing the steps, 11 runs (126 to 160 atoms): 63 to 1,596 s each on 16 vCPUs (AMD EPYC, Intel Xeon).", "anneals by molecular dynamics, and relaxations with a learned potential, and not DFT, 4 runs (146 to 160 atoms): 130 to 171 s each on one shared H100.", "r²SCAN+rVV10 single point, with a search for lower electronic states, 13 runs (126 to 160 atoms): 1,146 to 6,451 s each on 16 vCPUs (AMD EPYC, Intel Xeon).", "r²SCAN+rVV10 held relaxation, with the learned potential PET-MAD choosing the steps, 2 runs (160 atoms): 267 to 524 s each on 16 vCPUs (AMD EPYC, Intel Xeon).", "r²SCAN+rVV10 search for a saddle in the DFT code, with the learned potential PET-MAD choosing the steps, 4 runs (146 to 160 atoms): 445 to 1,888 s each on 16 vCPUs (AMD EPYC, Intel Xeon).", "r²SCAN+rVV10 relaxation of a molecule in the DFT code, with the learned potential PET-MAD choosing the steps (2 atoms): 14 s on 8 vCPUs (AMD EPYC).", "r²SCAN+rVV10 single point of a molecule in the DFT code, with a search for lower electronic states (2 atoms): 18 s on 8 vCPUs (AMD EPYC).", "rev-vdW-DF2 single point, with a search for lower electronic states, 13 runs (126 to 160 atoms): 424 to 2,743 s each on 16 vCPUs (AMD EPYC, Intel Xeon).", "optB88-vdW single point, with a search for lower electronic states, 13 runs (126 to 160 atoms): 587 to 3,960 s each on 16 vCPUs (AMD EPYC, Intel Xeon).", "rev-vdW-DF2 single point of a molecule in the DFT code, with a search for lower electronic states (20 atoms): 19 s on 16 vCPUs (AMD EPYC).", "optB88-vdW single point of a molecule in the DFT code, with a search for lower electronic states (20 atoms): 22 s on 16 vCPUs (AMD EPYC).", "rev-vdW-DF2 single point of a molecule in the DFT code, with a search for lower electronic states (2 atoms): 12 s on 8 vCPUs (AMD EPYC).", "optB88-vdW single point of a molecule in the DFT code, with a search for lower electronic states (2 atoms): 10 s on 8 vCPUs (AMD EPYC)."]}